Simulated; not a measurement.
{"material": "amorphous SiO₂/largely crystalline HfO₂ with an oxide layer of 50% Po and 50% Ti", "family": "dipole layers between amorphous silica and largely crystalline hafnia", "design": {"dopant": "Po", "codopant": "Ti", "share": 50}, "added_cations_1e14_per_cm2": {"Po": 3.63, "Ti": 3.63}, "method": "Learned potentials made this structure. NEP89 quenched the two films, and PET-MAD relaxed them, and then, with every mass set to 25 u, melted the middle of the stack at 5000 K, held it at 3200 K for 4.5 ps, cooled it to 1400 K in 9 ps and then to 100 K, and relaxed it. r²SCAN at 500 eV (PAW, Γ point, dipole correction) then relaxed it for up to 12 steps, towards 0.12 eV/Å. Atoms tagged 0 stayed where the potentials put them, and those tagged 2 moved as one body. The undoped stacks' and crystalline oxides' values were calculated beforehand in the DFT code, with the same PAW files. A threshold shift is the vacuum step of a blank, which is the same stack with a layer of HfO₂, less this stack's.", "check_against_measurements": "This method missed its check: for six elements, differences between mean shifts were 0.32 V off, where 0.25 was allowed and predicting no change gives 0.44. That supports a large change's direction, and not its size. The other quantities are unchecked. No measured shift was compared for Po. Measured with Ti alone, in other stacks: about +0.25 V for 1 nm of its oxide (Maeng et al., Applied Physics Letters 96, 082905, 2010).", "limits": "There is no silicon channel, gate metal or fixed charge, and the layer was put at the interface by hand. The potentials have no explicit long-range electrostatics. PET-MAD's energies favour large dipoles more than r²SCAN's do, so it probably exaggerates differences between layers. The slab's free faces can set its gap. The melt's height is fixed by an assumed volume for each oxide, which the added thickness mostly repeats.", "note": "This is one small glass. Its step scatters from glass to glass by 0.6 to 1.2 V, depending on the layer, so only the mean of many is a prediction. A state's shares are as the DFT code divides it among the atoms, and another division would give other shares.", "zero_of_the_shifts": "The blank only adds HfO₂ to HfO₂, which should shift nothing, yet its vacuum step lies 0.26 ± 0.05 V from that of the stack with no layer, for an unknown cause. So the zero of these shifts is unsure by about that much, and those from the blank were mostly more negative than the measured ones.", "threshold_shift_of_all_cells_V": {"mean": -0.823, "standard_error": 0.069, "cells": 125, "mean_from_the_stack_with_no_layer": -0.55}, "r2SCAN": {"vacuum_step_hafnia_less_silica_eV": -2.041, "slab_gap_eV": 3.301, "highest_filled_state_shares": {"O": 0.92, "Si": 0.0, "Hf": 0.04, "Ti": 0.01, "Po": 0.02}, "lowest_empty_state_shares": {"O": 0.42, "Si": 0.01, "Hf": 0.08, "Ti": 0.05, "Po": 0.43}, "threshold_shift_V": 0.183, "largest_force_left_eV_per_angstrom": 0.161, "dopants": {"Po": {"effective_coordination_number": 4.04, "oxygen_bond_angstrom": 2.09, "share_of_its_oxygens_on_Si": 0.25, "share_of_its_oxygens_on_Hf": 0.62}, "Ti": {"effective_coordination_number": 4.18, "oxygen_bond_angstrom": 1.858, "share_of_its_oxygens_on_Si": 0.59, "share_of_its_oxygens_on_Hf": 0.24}}, "Si_O_Si_bridges": 38, "oxygens_on_one_Si": 20, "O_O_bonds": 0}, "structure_from_the_learned_potentials": {"cell_angstrom": [10.5, 10.5, 29.0], "elements": "O O Si O Si O O O O O Si Si O O O O O O O Si O O Si O O O O O Si O O O O Si O Si O Si O O Si O O O Si O O O Si O Si Si Si Si Si O O O O O O O O O Si Si Si Si O Si O Si Hf O O O Hf Hf O O O O O O Hf Hf O O O O O O O O O O O O O O O Hf Hf O O Hf Hf O O Hf Hf O O O Hf O O Hf Hf Hf O Hf O O O O O Hf O O Hf Hf O Hf O O O O Hf Hf O O Hf Hf O O O O Ti Ti O O O Ti O Ti O O O O O O Po O O Po Po Po", "tags": "000100110111100000111011001101010000010101100100101111111100111110000000112212212121222121111221222222112111122221221122112121122211211112121112111111111111111111111111", "positions_angstrom": [[3.497, 2.172, 6.168], [4.709, 10.22, 8.495], [0.591, 2.062, 8.53], [7.337, 2.511, 9.168], [2.102, 1.363, 6.178], [1.678, 7.81, 5.07], [0.851, 2.175, 10.131], [3.144, 3.414, 10.716], [9.574, 1.588, 8.187], [8.719, 0.675, 10.482], [6.939, 3.998, 9.617], [9.978, 9.156, 16.483], [8.325, 4.641, 10.132], [1.025, 2.388, 5.513], [9.637, 4.157, 6.261], [4.038, 8.484, 5.722], [7.383, 0.137, 8.137], [5.687, 0.768, 6.328], [5.752, 4.075, 10.742], [4.238, 4.519, 11.182], [0.016, 6.049, 10.043], [10.448, 8.305, 8.803], [4.594, 1.004, 9.481], [6.9, 7.816, 16.741], [1.365, 6.654, 7.451], [8.922, 6.267, 7.882], [8.336, 7.524, 10.209], [2.376, 7.89, 9.712], [2.509, 8.99, 5.828], [9.631, 8.344, 12.421], [2.26, 10.498, 5.303], [3.114, 0.91, 10.113], [4.19, 7.248, 8.099], [8.236, 1.189, 9.005], [9.948, 6.637, 5.536], [6.011, 10.142, 7.47], [7.526, 5.428, 5.842], [3.884, 7.3, 9.688], [5.747, 3.474, 6.243], [5.094, 9.806, 12.662], [4.978, 2.168, 6.783], [10.306, 0.913, 13.47], [10.066, 8.39, 15.071], [4.911, 2.234, 8.426], [9.001, 5.64, 6.39], [4.928, 8.172, 10.574], [5.216, 6.1, 6.203], [1.629, 1.094, 7.727], [1.395, 0.564, 13.363], [0.963, 3.523, 7.89], [5.356, 8.306, 12.137], [9.509, 7.017, 9.199], [5.68, 0.789, 12.374], [2.305, 2.066, 10.882], [6.683, 3.455, 16.486], [3.882, 5.827, 10.317], [6.927, 7.96, 12.354], [2.023, 1.742, 12.42], [6.573, 4.87, 8.296], [2.074, 9.091, 7.381], [4.786, 1.807, 13.232], [5.604, 1.044, 10.752], [2.365, 0.646, 14.706], [1.499, 9.58, 12.747], [8.393, 7.497, 11.845], [6.244, 4.941, 6.689], [4.938, 7.596, 6.731], [1.471, 7.997, 8.376], [6.199, 8.6, 7.003], [1.042, 6.544, 5.852], [1.518, 5.007, 5.568], [0.704, 3.779, 6.288], [9.64, 9.063, 19.761], [2.807, 2.452, 18.188], [6.265, 6.504, 22.114], [9.765, 3.982, 21.924], [6.148, 4.108, 19.8], [8.014, 5.389, 22.406], [8.01, 9.268, 23.86], [4.564, 2.668, 19.98], [6.265, 3.98, 21.923], [4.426, 7.41, 13.091], [2.764, 6.504, 22.116], [0.917, 2.691, 19.87], [4.514, 5.39, 22.406], [1.013, 0.142, 22.392], [8.018, 6.829, 23.926], [7.969, 4.98, 20.4], [9.764, 1.261, 22.106], [2.877, 10.428, 18.235], [9.599, 5.475, 18.529], [9.886, 8.026, 17.713], [4.457, 5.108, 20.361], [4.512, 9.269, 23.864], [4.514, 6.829, 23.93], [1.055, 5.204, 20.197], [6.261, 9.232, 21.911], [4.512, 4.015, 23.876], [9.764, 6.507, 22.104], [4.512, 1.574, 23.921], [9.764, 9.235, 21.909], [6.265, 7.979, 23.497], [3.929, 2.325, 14.93], [4.607, 10.478, 20.176], [2.764, 9.23, 21.91], [7.884, 6.398, 17.851], [9.716, 3.939, 19.856], [6.032, 2.926, 17.97], [6.398, 10.48, 18.04], [1.013, 5.39, 22.405], [9.764, 7.977, 23.492], [1.015, 4.016, 23.877], [1.014, 1.573, 23.923], [0.69, 5.419, 16.543], [2.764, 7.978, 23.497], [2.763, 1.256, 22.105], [7.91, 7.906, 19.456], [4.495, 1.334, 18.472], [9.764, 2.723, 23.504], [6.264, 2.722, 23.503], [2.178, 3.31, 15.232], [1.155, 1.165, 18.54], [8.013, 4.015, 23.879], [0.831, 10.088, 16.738], [2.762, 3.98, 21.921], [7.7, 2.196, 16.214], [3.543, 6.036, 15.493], [4.512, 0.14, 22.391], [1.009, 6.828, 23.927], [6.264, 1.257, 22.108], [8.224, 1.271, 17.902], [2.814, 3.871, 19.774], [8.014, 1.573, 23.925], [2.75, 9.003, 19.704], [1.205, 10.441, 20.238], [9.788, 0.234, 18.66], [4.582, 8.045, 19.41], [1.012, 9.268, 23.863], [0.956, 6.386, 18.415], [8.014, 0.143, 22.391], [7.931, 10.326, 20.308], [4.462, 0.987, 16.317], [6.28, 9.125, 19.839], [2.764, 2.722, 23.501], [5.399, 3.539, 15.517], [2.166, 8.496, 14.989], [6.233, 5.704, 18.585], [8.294, 2.638, 19.328], [8.867, 1.197, 12.255], [3.259, 6.214, 13.746], [10.375, 2.432, 17.344], [7.218, 0.755, 12.892], [8.804, 2.934, 12.228], [0.63, 8.177, 13.556], [7.605, 4.793, 16.574], [2.635, 9.721, 16.054], [3.943, 4.763, 12.768], [2.433, 7.839, 17.792], [4.438, 8.836, 16.413], [0.927, 7.93, 19.842], [8.606, 10.08, 16.514], [1.488, 6.556, 13.256], [6.329, 9.621, 16.047], [2.77, 5.336, 18.312], [8.656, 5.971, 12.449], [9.84, 4.668, 11.45], [4.169, 6.741, 17.371], [0.261, 3.685, 15.73]]}, "structure_after_r2SCAN": {"cell_angstrom": [10.5, 10.5, 29.0], "elements": "O O Si O Si O O O O O Si Si O O O O O O O Si O O Si O O O O O Si O O O O Si O Si O Si O O Si O O O Si O O O Si O Si Si Si Si Si O O O O O O O O O Si Si Si Si O Si O Si Hf O O O Hf Hf O O O O O O Hf Hf O O O O O O O O O O O O O O O Hf Hf O O Hf Hf O O Hf Hf O O O Hf O O Hf Hf Hf O Hf O O O O O Hf O O Hf Hf O Hf O O O O Hf Hf O O Hf Hf O O O O Ti Ti O O O Ti O Ti O O O O O O Po O O Po Po Po", "tags": "000100110111100000111011001101010000010101100100101111111100111110000000112212212121222121111221222222112111122221221122112121122211211112121112111111111111111111111111", "positions_angstrom": [[3.497, 2.172, 6.168], [4.709, 10.22, 8.495], [0.591, 2.062, 8.53], [7.352, 2.523, 9.15], [2.102, 1.363, 6.178], [1.678, 7.81, 5.07], [0.838, 2.161, 10.125], [3.083, 3.446, 10.624], [9.574, 1.588, 8.187], [8.703, 0.708, 10.496], [6.923, 3.993, 9.612], [9.822, 9.095, 16.109], [8.263, 4.645, 10.222], [1.025, 2.388, 5.513], [9.637, 4.157, 6.261], [4.038, 8.484, 5.722], [7.383, 0.137, 8.137], [5.687, 0.768, 6.328], [5.707, 4.029, 10.711], [4.202, 4.51, 11.114], [-0.011, 6.066, 10.038], [10.448, 8.305, 8.803], [4.608, 1.0, 9.465], [6.721, 7.685, 16.498], [1.365, 6.654, 7.451], [8.922, 6.267, 7.882], [8.253, 7.487, 10.133], [2.366, 7.889, 9.718], [2.509, 8.99, 5.828], [9.547, 8.509, 12.161], [2.26, 10.498, 5.303], [3.15, 0.921, 10.142], [4.19, 7.248, 8.099], [8.236, 1.189, 9.005], [9.948, 6.637, 5.536], [6.011, 10.142, 7.47], [7.526, 5.428, 5.842], [3.88, 7.328, 9.671], [5.747, 3.474, 6.243], [5.082, 9.823, 12.676], [4.978, 2.168, 6.783], [10.302, 0.842, 13.469], [9.91, 8.288, 14.732], [4.911, 2.234, 8.426], [9.001, 5.64, 6.39], [4.922, 8.235, 10.522], [5.216, 6.1, 6.203], [1.629, 1.094, 7.727], [1.375, 0.511, 13.244], [0.963, 3.523, 7.89], [5.312, 8.334, 12.088], [9.493, 7.03, 9.178], [5.683, 0.793, 12.301], [2.298, 2.077, 10.85], [6.662, 3.326, 16.165], [3.907, 5.861, 10.306], [6.878, 7.98, 12.332], [1.99, 1.766, 12.39], [6.573, 4.87, 8.296], [2.074, 9.091, 7.381], [4.721, 1.863, 12.999], [5.678, 0.973, 10.683], [2.388, 0.496, 14.547], [1.459, 9.575, 12.515], [8.331, 7.548, 11.758], [6.244, 4.941, 6.689], [4.938, 7.596, 6.731], [1.471, 7.997, 8.376], [6.199, 8.6, 7.003], [1.042, 6.544, 5.852], [1.518, 5.007, 5.568], [0.704, 3.779, 6.288], [9.58, 9.047, 19.301], [2.712, 2.439, 17.743], [6.137, 6.489, 21.624], [9.637, 3.966, 21.434], [6.007, 4.012, 19.351], [7.887, 5.374, 21.916], [7.883, 9.253, 23.37], [4.425, 2.616, 19.574], [6.137, 3.964, 21.432], [4.353, 7.41, 12.976], [2.637, 6.488, 21.625], [0.851, 2.618, 19.512], [4.386, 5.374, 21.916], [0.885, 0.126, 21.902], [7.89, 6.814, 23.436], [7.82, 5.07, 19.771], [9.636, 1.245, 21.616], [2.752, 10.408, 17.778], [9.572, 5.42, 18.061], [9.791, 8.001, 17.371], [4.338, 5.072, 19.893], [4.384, 9.254, 23.373], [4.387, 6.813, 23.439], [0.95, 5.155, 19.727], [6.134, 9.217, 21.42], [4.385, 4.0, 23.385], [9.637, 6.491, 21.614], [4.384, 1.558, 23.43], [9.637, 9.22, 21.418], [6.137, 7.963, 23.006], [3.842, 2.371, 14.678], [4.46, 10.404, 19.727], [2.637, 9.214, 21.419], [7.75, 6.242, 17.662], [9.662, 3.847, 19.334], [5.99, 2.755, 17.637], [6.192, 10.335, 17.645], [0.886, 5.374, 21.914], [9.637, 7.962, 23.001], [0.887, 4.0, 23.386], [0.886, 1.557, 23.432], [0.646, 5.528, 16.048], [2.637, 7.963, 23.007], [2.636, 1.241, 21.614], [7.804, 7.861, 19.11], [4.373, 1.277, 18.042], [9.637, 2.707, 23.014], [6.136, 2.707, 23.012], [1.99, 3.228, 14.961], [1.044, 1.178, 18.084], [7.885, 4.0, 23.388], [0.662, 10.034, 16.335], [2.635, 3.964, 21.431], [7.632, 2.026, 15.944], [3.451, 5.895, 15.215], [4.385, 0.125, 21.9], [0.882, 6.813, 23.436], [6.136, 1.241, 21.618], [7.96, 1.114, 17.717], [2.698, 3.843, 19.323], [7.886, 1.558, 23.434], [2.625, 8.981, 19.255], [1.072, 10.39, 19.752], [9.684, 0.278, 18.262], [4.454, 7.957, 18.987], [0.885, 9.253, 23.372], [0.871, 6.381, 17.954], [7.886, 0.128, 21.901], [7.761, 10.35, 19.755], [4.532, 1.062, 15.979], [6.14, 9.033, 19.386], [2.636, 2.707, 23.01], [5.363, 3.553, 15.244], [2.046, 8.27, 14.649], [5.936, 5.548, 18.024], [8.149, 2.591, 19.036], [8.859, 1.203, 12.27], [3.097, 6.232, 13.527], [10.342, 2.697, 17.122], [7.187, 0.785, 12.903], [8.903, 2.94, 12.327], [0.54, 8.138, 13.241], [7.637, 4.618, 16.342], [2.494, 9.476, 15.778], [3.851, 4.735, 12.69], [2.327, 7.873, 17.363], [4.332, 8.795, 15.972], [0.827, 7.886, 19.447], [8.422, 9.954, 16.233], [1.313, 6.479, 12.898], [6.258, 9.478, 15.682], [2.69, 5.341, 17.89], [8.692, 6.083, 12.456], [9.817, 4.748, 11.457], [4.136, 6.676, 17.032], [0.127, 3.755, 15.396]]}, "run_times": ["melt and quench of 2 cells with the learned potential PET-MAD, 64 runs (168 atoms): 2,137 to 4,847 s each on 4 vCPUs (AMD EPYC, Intel Xeon).", "r²SCAN relaxation, 127 runs (168 atoms): 443 to 2,405 s each on 16 vCPUs (AMD EPYC, Intel Xeon).", "HSE06 single point, 4 runs (168 atoms): 873 to 1,854 s each on 16 vCPUs (AMD EPYC, Intel Xeon)."]}